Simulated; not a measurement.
{"formula": "Hf(SeO3)2", "space_group": "R3", "property": "band gap under pressure", "method": {"name": "r²SCAN+rVV10, from cells of slightly less and more volume with the shape and atoms relaxed, at 0 K", "program": "dft", "known_error": "In our tests of r²SCAN on nine mostly stiff crystals without moments, the gap's dE/d ln V was on average 1.0 eV from the measured one and its dE/dP 7 meV per GPa, though a soft crystal's error per GPa can be many times that."}, "notes": ["Its molecules, chains or layers are only weakly bound to one another, so the modulus, and any slope per GPa, is rough.", "The slopes leave out spin–orbit coupling, which can change them.", "The remaining notes are on the crystal's structure and ground state.", "The gap in r²SCAN+rVV10 is typically 20 to 30% too narrow, by our tests."], "caution": "Some of these results are doubtful; see the notes after them.", "values": {"gap_slope_with_pressure_meV_per_GPa": -90.7, "gap_slope_with_log_volume_eV": 2.26, "least_direct_gap_slope_with_log_volume_eV": 0.74, "hydrostatic_bulk_modulus_GPa": 24.9}, "structure": {"cell": {"a": 5.049, "c": 18.579}, "sites": [["Hf", "3a", 0, 0, 0], ["Se", "3a", 0, 0, 0.2266], ["Se", "3a", 0, 0, 0.4408], ["O", "9b", 0.048, 0.6998, 0.9327], ["O", "9b", 0.0491, 0.3477, 0.0679]], "relaxed_in": "r²SCAN+rVV10", "starting_structure": "a calculated one from the Alexandria database"}, "ground_state": {"method": "r²SCAN+rVV10", "program": "dft", "energy_above_hull_meV_per_atom": 45, "band_gap_eV": 4.16, "band_gap_with_spin_orbit_eV": 4.07, "magnetic_order": "none"}, "notes_on_the_results": {"notes": ["With 2% less and more volume (steps of 0.02 in ln V), and the shape and atoms relaxed, the pressure changes by +0.56 and −0.44 GPa, which is a bulk modulus of 24.9 GPa. Each 1% of volume changes a by 0.14% and c by 0.71%.", "The r²SCAN+rVV10 gap changes by −46 meV when squeezed and by +45 meV when stretched, so dE/d ln V is 2.26 eV and dE/dP is −90.7 meV per GPa.", "The least direct gap changes by −13 meV when squeezed and by +16 meV when stretched, so its dE/d ln V is 0.74 eV and its dE/dP is −29.6 meV per GPa.", "A slope of under 1 eV in the volume is within the method's error, so even its sign is unsure.", "The remaining notes are on the crystal's structure and ground state.", "The crystal lies 45 meV per atom above another structure of this formula, one built by analogy with a form of TiSe₂O₆, in space group P2_1/c."]}, "run_times": {"this_property": ["r²SCAN+rVV10 relaxation in a fixed cell, 7 runs (9 atoms, 320 k-points): from 7 s (3 steps) to 24 s (5 steps) on 16 vCPUs, summing to 1.7 min.", "r²SCAN+rVV10 single point with band energies, 3 runs (9 atoms, 81 k-points, bands at 54 k-points): 13 s each on 4 vCPUs (Intel Xeon), summing to 39 s.", "Together these used 30 vCPU-minutes."]}}